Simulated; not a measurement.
{"property": "how strain changes a point defect's energies", "host": "bcc Nb", "formula": "Nb", "defect": "Ru on a site of Nb", "symbol": "Ru_Nb", "method": "Plane-wave PAW DFT, in a supercell of 128 sites with 6×6×6 k-points, Methfessel–Paxton smearing of 0.2 eV and the defect's own symmetry, at 0 K and without vibrations, dispersion or spin–orbit coupling. It started on that site and was rattled and relaxed, and no other site was searched. PBEsol relaxed the atoms to 0.005 eV/Å without strain, and to 0.01 at each strain of the series. r²SCAN and RPBE each moved the atoms again, without strain. Each method has its own lattice and elastic constants, and its cutoff's middle is 390 eV in PBEsol, 450 eV in r²SCAN and 390 eV in RPBE. Each relaxed cell was searched for lower electronic states of that symmetry. A strained one starts from the unstrained structure and magnetic order, so another form may come lower under strain. Dipoles come from the stress less the perfect supercell's, averaged over the defect's own symmetry.", "known_error": "On about 4×4×4 k-points the main method (PBEsol, or RPBE in Fe, Co and Ni) missed 63 measured volumes of solutes and vacancies in elemental metals by just over 25% of their mean size on average, with every clear sign right, which narrowly fails a mark that was set beforehand. It was worst in iron and for both vacancies that were checked, whose contractions came out about twice the measured ones. No compound was checked. The series' departures from straight lines depend on the k-mesh, and are unsure.", "definitions": "Strain and stress are positive in tension. The conventional cell's a lies along x and its b in the plane of x and y, and tensors are listed as xx, yy, zz, yz, xz and xy. The elastic dipole is minus the formation energy's slope in the strain, with the atoms' chemical potentials fixed. The relaxation volume is that energy's slope in the pressure, where 1 Å³ is 6.24 meV/GPa. It's the crystal's change of volume at a fixed number of sites. An atom's listed neighbours are only its nearest, and may leave out bonds that are over about a tenth longer. Under biaxial strain the crystal is a film on the named plane with a free face, and under uniaxial stress a bar along the named direction with free sides, both by linear elasticity.", "notes": ["PBEsol's C44 for niobium is about half the measured one.", "At some strains the program doubted the state or energy of the defect (unfinished search for lower states)."], "host_crystal": {"space_group": "Im-3m", "a_b_c_Å": {"PBEsol": [3.271, 3.271, 3.271], "r²SCAN": [3.303, 3.303, 3.303], "RPBE": [3.329, 3.329, 3.329]}, "volume_per_atom_Å3": {"PBEsol": 17.51, "r²SCAN": 18.02, "RPBE": 18.45}, "bulk_modulus_GPa": {"PBEsol": 182, "r²SCAN": 175, "RPBE": 163}, "elastic_constants_in_PBEsol_GPa": {"C11": 265, "C12": 141, "C44": 15}}, "structure_in_PBEsol": {"point_group_within_0.04_Å": "m-3m", "in_words": "One Ru has 8 Nb at 2.78 Å, and lies on a site of Nb, which in the perfect crystal has 8 neighbours at a mean 2.83 Å.", "nearest_atoms_Å": ["Ru 0.00 0.00 0.00", "Nb 1.60 1.60 -1.60", "Nb -1.60 -1.60 1.60", "Nb -1.60 -1.60 -1.60", "Nb -1.60 1.60 -1.60", "Nb 1.60 1.60 1.60", "Nb 1.61 -1.61 -1.61", "Nb 1.60 -1.60 1.60", "Nb -1.61 1.61 1.61"]}, "Bader_charges_and_volumes_in_PBEsol": "Ru -1.28 e and 19.9 Å³", "elastic_dipole_eV": {"PBEsol": [-5.9, -5.9, -5.9, 0.0, 0.0, 0.0], "r²SCAN": [-6.2, -6.2, -6.2, 0.0, 0.0, 0.0], "RPBE": [-5.7, -5.7, -5.7, 0.0, 0.0, 0.0]}, "relaxation_volume_Å3": {"PBEsol": -5.2, "r²SCAN": -5.7, "RPBE": -5.6}, "slopes_of_the_formation_energy": {"meV_per_%_of_biaxial_strain": {"(1 1 0)": {"PBEsol": 29, "r²SCAN": 29, "RPBE": 30}}, "meV_per_%_of_strain_under_uniaxial_stress": {"[1 0 0]": {"PBEsol": 18, "r²SCAN": 19, "RPBE": 17}}}, "agreement_of_the_methods": "Each of the defect's volumes and slopes has 3 methods. Of the 3 that aren't close to zero, they agree on every sign, and their range is a median 8% of the largest size.", "series_in_PBEsol": {"hydrostatic_pressure": {"volume_change_%": [-1.5, 0.0, 1.5], "pressure_GPa": [2.82, 0.0, -2.65], "defect": {"change_in_formation_energy_meV": [-90, 0, 88], "mean_distance_from_Ru_to_its_8_nearest_Nb_Å": [2.769, 2.781, 2.792]}}, "biaxial_strain_on_(1 1 0)": {"strain_%": [-2.0, -1.0, 0.0, 1.0, 2.0], "stress_GPa": [-2.98, -1.47, 0.0, 1.09, 1.8], "volume_change_per_unit_strain": 0.49, "defect": {"change_in_formation_energy_meV": [-51, -29, 0, 29, 73], "mean_distance_from_Ru_to_its_8_nearest_Nb_Å": [2.773, 2.777, 2.781, 2.784, 2.788]}}, "uniaxial_stress_along_[1 0 0]": {"strain_%": [-1.0, 0.0, 1.0], "stress_GPa": [-1.64, 0.0, 1.69], "volume_change_per_unit_strain": 0.3, "defect": {"change_in_formation_energy_meV": [-19, 0, 18], "mean_distance_from_Ru_to_its_8_nearest_Nb_Å": [2.778, 2.781, 2.783]}}}, "run_times": ["PBEsol relaxation, in the DFT code (128 atoms): 666 s on 32 vCPUs (Intel Xeon).", "PBEsol relaxation and search for lower states of the perfect supercell, in the DFT code (128 atoms): 96 s on 32 vCPUs (AMD EPYC).", "PBEsol relaxation and search for lower states, in the DFT code, in which at least one calculation stopped for want of memory (128 atoms): 2,063 s on 32 vCPUs (Intel Xeon).", "PBEsol relaxation and search for lower states, in the DFT code (128 atoms): 1,359 s on 32 vCPUs (AMD EPYC).", "PBEsol relaxations and searches for lower states under strain of the perfect supercell, in the DFT code, 3 runs (128 atoms): 195 to 1,196 s each on 32 vCPUs (AMD EPYC).", "PBEsol relaxations and searches for lower states under strain, in the DFT code, in which at least one calculation stopped for want of memory, 5 runs (128 atoms): 649 to 9,824 s each on 32 vCPUs (AMD EPYC, Intel Xeon).", "PBEsol relaxations and searches for lower states under strain, in the DFT code (128 atoms): 2,665 s on 32 vCPUs (AMD EPYC).", "r²SCAN relaxation and search for lower states of the perfect supercell, in the DFT code (128 atoms): 121 s on 32 vCPUs (AMD EPYC).", "r²SCAN relaxation and search for lower states, in the DFT code (128 atoms): 850 s on 32 vCPUs (Intel Xeon).", "RPBE relaxation and search for lower states of the perfect supercell, in the DFT code (128 atoms): 129 s on 32 vCPUs (AMD EPYC).", "RPBE relaxation and search for lower states, in the DFT code (128 atoms): 209 s on 32 vCPUs (AMD EPYC)."]}